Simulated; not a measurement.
{"material": "Ga0.75Sc0.25N with Gd on 4.17% of the cation sites, stress-free", "wanted": "its permittivity, stiffness and piezoelectric constants", "series": ["Wurtzites with 2 Gd on cation sites, in a cell of 48 formula units, stress-free: the host changes", "Ga0.75Sc0.25N with 2 X on cation sites, in a cell of 48 formula units, stress-free: the element X changes", "Ga0.75Sc0.25N with n Gd on cation sites, in a cell of 48 formula units, stress-free: the number n changes"], "method": "Plane-wave PAW DFT in our DFT code, at 0 K, in a neutral periodic cell of 48 formula units, Ga34Sc12Gd2N48, with a smooth cutoff centred at 570 eV (510 in HSE06). Structures were searched with the learned potential PET-MAD, and relaxed on the forces of r²SCAN+rVV10. The cations are in one fixed quasi-random arrangement. The cell's a and c are relaxed, and it keeps its hexagonal shape. The 4f shell of Gd is held in the core. Values in r²SCAN, PBEsol, LDA and HSE06 are each relaxed again in that functional, on its own lattice. Gaps are between the last filled and the first empty level on four k-points that include Γ, after a search for lower electronic states. Optical permittivities and Born charges are by perturbation theory, on k-points that our DFT code refines. The ions' harmonic response, the stiffness and the Berry phases are by finite differences on a shifted 2×2×2 k-mesh, and in HSE06 on those four points.", "definitions": "Permittivities are relative and at fixed strain, stiffnesses are at fixed field, and piezoelectric constants are the proper ones. All are those of one domain, with no part from moving walls, hopping defects or a change of phase. Axis 3 is c, from a cation to the anion that it bonds along c, and the tensors are averaged about it. d33f = e33/C33 and e31f = e31 − e33·C13/C33 are a clamped film's, kt² = e33²/(e33² + ε₀·ε33·C33), and the sound speed is the longitudinal one at open circuit. The effective polar frequency is that at which one vibration with all the Born charges' strength would give the ions' part of the permittivity. The shifts are means along axis 3, for a field or a strain along it, and linearity is tested only there. Coordinations are Hoppe's effective ones.", "known_errors": ["Mean errors of r²SCAN+rVV10 against measurements at room temperature, with marks that were set beforehand: undoped wurtzites' stiffness, 5% on 15 values (mark 10%); undoped wurtzites' piezoelectric constants, 17% on 6 values (mark 20%); undoped wurtzites' static permittivity, 8% on 5 values (mark 15%); d33 in wurtzite alloys other than AlScN, 57% on 4 values (mark 30%), which misses; their gain in d33, 37% on 6 changes with doping (mark 50%); wurtzites' optical permittivity, 12% on 11 values (mark 10%) and 37% on 5 changes with doping (mark 50%), which misses.", "For GaN alone, the sizes were off by these amounts: static permittivity +0 to +1% (2 values); stiffness −2 to +5% (5 values); optical permittivity +1% (1 value).", "Most alloys' measured values are films' or resonators', and laboratories differ by up to about half, so that error may not all be the method's. Strained films, GaN's piezoelectric constants and hosts other than AlN, GaN and ZnO weren't checked against measurements.", "Against denser k-meshes, in three alloys, the semilocal permittivities, stiffnesses and e33 moved by 0.2% at most, and the shears' e by under 2%.", "In 8 polar cells VASP, along our DFT code's patterns of shifts, differed on average by 12.6% in the ions' part of ε33, 1.2% in e33 and 0.3% in C33.", "In 12 nitride alloys, the standard deviation between two or three quasi-random arrangements was 0 to 8% in e33, 1 to 12% in d33f and 0 to 5% in ε33."], "phases": {"wurtzite": {"static_permittivity_33": {"r²SCAN+rVV10": 13.11, "r²SCAN": 13.16, "PBEsol": 13.86, "LDA": 13.51, "HSE06": 12.7}, "static_permittivity_11": {"r²SCAN+rVV10": 10.72, "r²SCAN": 10.79, "PBEsol": 11.32, "LDA": 11.01, "HSE06": 10.35}, "optical_permittivity_33": {"r²SCAN+rVV10": 5.91, "r²SCAN": 5.89, "PBEsol": 6.44, "LDA": 6.33, "HSE06": 5.51}, "optical_permittivity_11": {"r²SCAN+rVV10": 5.8, "r²SCAN": 5.78, "PBEsol": 6.29, "LDA": 6.19, "HSE06": 5.4}, "e33_C_per_m2": {"r²SCAN+rVV10": 1.67, "r²SCAN": 1.57, "PBEsol": 1.65, "LDA": 1.76, "HSE06": 1.6}, "e31_C_per_m2": {"r²SCAN+rVV10": -0.54, "r²SCAN": -0.5, "PBEsol": -0.52, "LDA": -0.56, "HSE06": -0.5}, "e15_C_per_m2": {"r²SCAN+rVV10": -0.29, "r²SCAN": -0.26, "PBEsol": -0.28, "LDA": -0.3, "HSE06": -0.27}, "d33_pm_per_V": {"r²SCAN+rVV10": 11.0, "r²SCAN": 10.1, "PBEsol": 11.6, "LDA": 12.1, "HSE06": 10.1}, "d31_pm_per_V": {"r²SCAN+rVV10": -4.4, "r²SCAN": -4.0, "PBEsol": -4.6, "LDA": -4.8, "HSE06": -4.0}, "d15_pm_per_V": {"r²SCAN+rVV10": -3.8, "r²SCAN": -3.5, "PBEsol": -3.9, "LDA": -4.1, "HSE06": -3.3}, "d33f_pm_per_V": {"r²SCAN+rVV10": 6.76, "r²SCAN": 6.35, "PBEsol": 7.06, "LDA": 7.19, "HSE06": 6.38}, "e31f_C_per_m2": {"r²SCAN+rVV10": -1.35, "r²SCAN": -1.24, "PBEsol": -1.34, "LDA": -1.46, "HSE06": -1.26}, "thickness_coupling_kt2_percent": {"r²SCAN+rVV10": 8.9, "r²SCAN": 7.9, "PBEsol": 8.7, "LDA": 9.6, "HSE06": 8.3}, "C33_GPa": {"r²SCAN+rVV10": 248, "r²SCAN": 248, "PBEsol": 234, "LDA": 246, "HSE06": 251}, "C11_GPa": {"r²SCAN+rVV10": 285, "r²SCAN": 283, "PBEsol": 271, "LDA": 287, "HSE06": 290}, "C12_GPa": {"r²SCAN+rVV10": 141, "r²SCAN": 136, "PBEsol": 135, "LDA": 146, "HSE06": 137}, "C13_GPa": {"r²SCAN+rVV10": 121, "r²SCAN": 117, "PBEsol": 116, "LDA": 125, "HSE06": 118}, "C44_GPa": {"r²SCAN+rVV10": 76, "r²SCAN": 77, "PBEsol": 71, "LDA": 74, "HSE06": 80}, "sound_speed_along_c_km_per_s": {"r²SCAN+rVV10": 7.03, "r²SCAN": 7.02, "PBEsol": 6.82, "LDA": 6.93, "HSE06": 7.07}, "gap_eV": {"r²SCAN+rVV10": 2.77, "r²SCAN": 2.78, "PBEsol": 2.33, "LDA": 2.53, "HSE06": 3.56}, "lattice_constants_A": {"r²SCAN+rVV10": [3.297, 5.207], "r²SCAN": [3.303, 5.223], "PBEsol": [3.298, 5.209], "LDA": [3.268, 5.159], "HSE06": [3.303, 5.217]}, "what_explains_them_in_r²SCAN+rVV10": {"c_over_a": 1.579, "mean_u": 0.3855, "least_and_most_buckling_of_a_column_A": [0.37, 0.68], "volume_per_cation_site_A3": 24.51, "density_g_per_cm3": 5.5, "by_element": {"Ga": {"coordination": 4.0, "bond_A": 1.958, "bader_charge_e": 1.64, "born_charge_11_33_e": [2.7, 2.78], "shift_against_N_pm_per_MV_per_cm": 0.27, "shift_against_N_pm_per_percent_of_strain": 0.85}, "Sc": {"coordination": 4.0, "bond_A": 2.081, "bader_charge_e": 1.89, "born_charge_11_33_e": [3.05, 3.33], "shift_against_N_pm_per_MV_per_cm": 0.44, "shift_against_N_pm_per_percent_of_strain": 2.25}, "Gd": {"coordination": 4.0, "bond_A": 2.235, "bader_charge_e": 1.89, "born_charge_11_33_e": [3.22, 3.48], "shift_against_N_pm_per_MV_per_cm": 0.46, "shift_against_N_pm_per_percent_of_strain": 2.56}, "N": {"coordination": 3.8, "bond_A": 1.987, "bader_charge_e": -1.71, "born_charge_11_33_e": [-2.81, -2.95]}}, "largest_shear_stress_that_the_held_shape_leaves_GPa": 0.2, "effective_polar_frequency_11_33_per_cm": [532, 462], "ions'_part_of_the_permittivity_33": {"linear": 7.2, "between fields of ±1 MV/cm": 7.21}, "with_the_ions_clamped": {"e33_C_per_m2": -0.87, "C33_GPa": 367}, "ions'_part_of_e33_C_per_m2": {"linear": 2.54, "between strains of ±0.5%": 2.54}}}}, "changes": {"from": "GaN with Sc on 25% of the cation sites, stress-free", "the wurtzite phase's static permittivity along c": {"r²SCAN+rVV10": 0.61, "r²SCAN": 0.59, "PBEsol": 0.65, "LDA": 0.69, "HSE06": 0.57, "methods_agree_on_the_sign": "yes"}, "the wurtzite phase's e33, in C/m²": {"r²SCAN+rVV10": 0.15, "r²SCAN": 0.14, "PBEsol": 0.17, "LDA": 0.18, "HSE06": 0.15, "methods_agree_on_the_sign": "yes"}, "the wurtzite phase's d33 with its plane clamped, in pm/V": {"r²SCAN+rVV10": 1.12, "r²SCAN": 1.05, "PBEsol": 1.28, "LDA": 1.32, "HSE06": 1.05, "methods_agree_on_the_sign": "yes"}, "the wurtzite phase's thickness coupling kt², in %": {"r²SCAN+rVV10": 1.7, "r²SCAN": 1.5, "PBEsol": 1.9, "LDA": 2.1, "HSE06": 1.6, "methods_agree_on_the_sign": "yes"}, "the wurtzite phase's C33, in GPa": {"r²SCAN+rVV10": -21, "r²SCAN": -22, "PBEsol": -22, "LDA": -23, "HSE06": -22, "methods_agree_on_the_sign": "yes"}}, "r²SCAN+rVV10_structure_of_the_wurtzite_phase": {"cell_A": [[9.892, 0.0, 0.0], [0.0, 11.422, 0.0], [0.0, 0.0, 10.413]], "fractional_positions": {"Ga": "0.9990 0.0033 0.0005; 0.1639 0.2500 0.0007; 0.0015 0.1622 0.2508; 0.1648 0.4059 0.2497; 0.9960 0.9992 0.5008; 0.1559 0.2523 0.5023; 0.9975 0.1607 0.7514; 0.1655 0.4164 0.7535; 0.9997 0.4936 0.0026; 0.1634 0.9224 0.2530; 0.0008 0.5004 0.5059; 0.1611 0.7536 0.5129; 0.9971 0.6691 0.7525; 0.1642 0.9228 0.7488; 0.3331 0.1734 0.2604; 0.5008 0.4119 0.2541; 0.5083 0.2498 0.5020; 0.3331 0.4974 0.0067; 0.5007 0.7492 0.9965; 0.5051 0.9215 0.2538; 0.5080 0.7528 0.5037; 0.4997 0.9157 0.7478; 0.8347 0.2450 0.0062; 0.6650 0.1623 0.2558; 0.6712 0.9973 0.5037; 0.8341 0.2412 0.4994; 0.6718 0.1568 0.7482; 0.6642 0.5034 0.0054; 0.8326 0.7520 0.9960; 0.8317 0.9245 0.2523; 0.6689 0.5045 0.5006; 0.8331 0.7516 0.5079; 0.6688 0.6751 0.7525; 0.8389 0.9163 0.7491", "Sc": "0.1659 0.7542 0.9808; 0.3304 0.0030 0.0076; 0.5031 0.2529 0.0006; 0.3331 0.9976 0.4839; 0.3295 0.1667 0.7381; 0.4989 0.4183 0.7466; 0.3361 0.6739 0.2459; 0.3295 0.4959 0.4878; 0.3371 0.6647 0.7401; 0.6712 0.9949 0.9945; 0.8306 0.4072 0.2482; 0.6632 0.6739 0.2454", "Gd": "0.0026 0.6713 0.2470; 0.8339 0.4116 0.7459", "N": "0.9997 0.0011 0.1900; 0.1665 0.2435 0.1908; 0.9998 0.1624 0.4383; 0.1513 0.4108 0.4362; 0.0009 0.9996 0.6882; 0.1490 0.2551 0.6897; 0.9987 0.1685 0.9413; 0.1668 0.4155 0.9430; 0.0070 0.4836 0.1869; 0.1803 0.7701 0.1771; 0.9991 0.6671 0.4625; 0.1514 0.9112 0.4404; 0.0180 0.5112 0.6917; 0.1588 0.7578 0.7047; 0.9887 0.6575 0.9447; 0.1592 0.9298 0.9348; 0.3342 0.0068 0.2164; 0.5009 0.2473 0.2020; 0.3313 0.1810 0.4515; 0.5131 0.4127 0.4428; 0.3332 0.9911 0.6860; 0.5143 0.2436 0.6903; 0.3272 0.1730 0.9388; 0.5004 0.4259 0.9466; 0.3312 0.4901 0.2001; 0.4989 0.7652 0.1834; 0.3322 0.6784 0.4531; 0.5146 0.9126 0.4404; 0.3236 0.4911 0.6845; 0.5109 0.7564 0.6896; 0.3419 0.6587 0.9436; 0.4954 0.9099 0.9353; 0.6658 0.0031 0.1953; 0.8324 0.2331 0.1933; 0.6676 0.1616 0.4430; 0.8340 0.4139 0.4576; 0.6686 0.9935 0.6937; 0.8341 0.2240 0.6827; 0.6762 0.1677 0.9357; 0.8294 0.4129 0.9654; 0.6567 0.4987 0.1924; 0.8232 0.7691 0.1807; 0.6711 0.6686 0.4453; 0.8340 0.9159 0.4422; 0.6562 0.5189 0.6860; 0.8348 0.7527 0.6955; 0.6681 0.6681 0.9431; 0.8468 0.9127 0.9349"}}, "run_times": ["one phase's search with PET-MAD, and its r²SCAN+rVV10 relaxations in our DFT code, 2 runs (96 atoms): 173 to 192 s each on 8 vCPUs (AMD EPYC).", "r²SCAN+rVV10 relaxations and responses to fields and strains, for 1 phase, in our DFT code (96 atoms): 120 s on one H200.", "the phases relaxed again in r²SCAN, in our DFT code, with steps from PET-MAD (96 atoms): 79 s on 8 vCPUs (AMD EPYC).", "r²SCAN relaxations and responses to fields and strains, for 1 phase, in our DFT code (96 atoms): 82 s on one H200.", "the phases relaxed again in PBEsol, in our DFT code, with steps from PET-MAD (96 atoms): 44 s on 8 vCPUs (AMD EPYC).", "PBEsol relaxations and responses to fields and strains, for 1 phase, in our DFT code (96 atoms): 66 s on one H200.", "the phases relaxed again in LDA, in our DFT code, with steps from PET-MAD (96 atoms): 64 s on 8 vCPUs (AMD EPYC).", "LDA relaxations and responses to fields and strains, for 1 phase, in our DFT code (96 atoms): 66 s on one H200.", "HSE06 relaxations and responses to fields and strains, for 1 phase, in our DFT code (96 atoms): 226 s on one H200."]}